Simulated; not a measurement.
{"formula": "C16H13Cl2FN2OS", "space_group": "P-1", "property": "effective masses", "method": {"name": "r²SCAN+rVV10 without spin–orbit coupling or phonons, as the bare bands' conductivity masses, averaged over each edge's carriers at 300 K", "program": "The DFT code and BoltzTraP2 26.3.1"}, "notes": ["A carrier's mass is the harmonic mean over directions.", "The distance to the next band is the least at one k-point, among the states within 0.1 eV of the edge.", "A density-of-states mass gives the effective density of states at 300 K, and can lie under the conductivity mass where a band isn't parabolic.", "Values are capped at 50 mₑ. A heavier mass is only rough, and the interpolation's noise can make it far too light.", "Coordinates of k are in the reciprocal axes of the conventional cell.", "The remaining notes are on the crystal's structure and ground state.", "In a crystal of molecules, the gap in r²SCAN+rVV10 was typically 35 to 45% narrower than by G₀W₀ in our tests."], "values": {"electron_mass_mₑ": 23, "electron_masses_by_direction_mₑ": {"at 9° from [1−10]": 10, "at 14° from [110]": 48, "at 8° from c": "over 50"}, "electron_density_of_states_mass_mₑ": 11, "effective_density_of_conduction_states_at_300_K_per_cm3": 9.7e+20, "conduction_bottom_at": "zone-boundary point k = (−0.5, 0.5, 0.5)", "distance_to_the_next_conduction_band_eV": 0.03, "hole_mass_mₑ": 8.9, "hole_masses_by_direction_mₑ": {"at 18° from [110]": 4.7, "at 30° from [1−10]": 11, "at 8° from [011]": 30}, "hole_density_of_states_mass_mₑ": 6.2, "effective_density_of_valence_states_at_300_K_per_cm3": 3.9e+20, "valence_top_at": "zone-boundary point k = (0.5, 0, −0.5)", "distance_to_the_next_valence_band_eV": 0.08}, "structure": {"cell": {"a": 6.893, "b": 8.699, "c": 13.801, "alpha": 103.03, "beta": 101.29, "gamma": 99.25}, "sites": [["C", "2i", 0.0213, 0.367, 0.251], ["C", "2i", 0.0255, 0.6705, 0.1568], ["C", "2i", 0.1082, 0.2038, 0.3632], ["C", "2i", 0.1164, 0.3782, 0.364], ["C", "2i", 0.1667, 0.4301, 0.1945], ["C", "2i", 0.1738, 0.9694, 0.4249], ["C", "2i", 0.1758, 0.5644, 0.1573], ["C", "2i", 0.1924, 0.1378, 0.4465], ["C", "2i", 0.1946, 0.8775, 0.8818], ["C", "2i", 0.247, 0.8976, 0.4989], ["C", "2i", 0.2593, 0.0576, 0.915], ["C", "2i", 0.2895, 0.2271, 0.5476], ["C", "2i", 0.343, 0.5878, 0.1117], ["C", "2i", 0.3459, -0.0121, 0.5983], ["C", "2i", 0.3662, 0.154, 0.6223], ["C", "2i", 0.4551, 0.4719, 0.1137], ["H", "2i", 0.0693, 0.3431, 0.7896], ["H", "2i", 0.0288, 0.4323, 0.415], ["H", "2i", 0.0753, 0.3586, 0.9198], ["H", "2i", 0.1068, 0.5738, 0.7568], ["H", "2i", 0.1001, 0.8953, 0.3482], ["H", "2i", 0.1009, 0.7976, 0.1755], ["H", "2i", 0.1541, 0.1061, 0.9572], ["H", "2i", 0.257, 0.11, 0.8503], ["H", "2i", 0.2698, 0.4513, 0.3894], ["H", "2i", 0.3729, 0.6856, 0.0763], ["H", "2i", 0.4095, 0.0915, 0.9666], ["H", "2i", 0.4425, 0.2275, 0.699], ["H", "2i", 0.4138, 0.5427, 0.9164], ["O", "2i", 0.2558, 0.7884, 0.9329], ["N", "2i", 0.0088, 0.1047, 0.2762], ["N", "2i", 0.0561, 0.8096, 0.7901], ["S", "2i", 0.3583, 0.3322, 0.1708], ["Cl", "2i", 0.3203, 0.4353, 0.5886], ["Cl", "2i", 0.443, 0.8933, 0.6874], ["F", "2i", 0.223, 0.7363, 0.4751]], "relaxed_in": "r²SCAN+rVV10", "starting_structure": "a measured one from the Crystallography Open Database"}, "ground_state": {"method": "r²SCAN+rVV10", "program": "dft", "energy_above_hull_meV_per_atom": 318, "magnetic_order": "none"}, "notes_on_the_results": {"notes": ["Electrons, whose edge lies at the zone-boundary point k = (−0.5, 0.5, 0.5): 10.1 mₑ at 9° from [1−10], 48.3 at 14° from [110] and 120 at 8° from c, with a harmonic mean of 23.3. Their density-of-states mass, with all bands and valleys, is 11.4 mₑ. At the edge's own wavevector, the next band lies 0.26 eV higher. Among the states within 0.1 eV of the edge, that vertical distance falls to about 0.03 eV.", "The remaining notes are on the crystal's structure and ground state.", "Its volume ends 7% smaller than in the measured structure from which it began. The calculation leaves out thermal and zero-point expansion."], "on_the_method": {"known_error": "We have no test on crystals of molecules or on bands as narrow as its electrons' and holes', whose masses depend strongly on the functional, and whose real carriers often hop as small polarons."}}, "run_times": {"this_property": ["r²SCAN+rVV10 single point with band energies, 6 runs (72 atoms, 18 k-points): from 8 s (bands at 1 k-point) to 4.0 min (bands at 320 k-points) on 16 vCPUs, summing to 8.9 min.", "BoltzTraP2, band interpolation and Boltzmann transport (72 atoms, 6 bands, 272 irreducible k-points): 6 s on 4 vCPUs (AMD EPYC).", "Together these used 2.4 vCPU-hours."]}}